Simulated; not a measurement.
{"formula": "BaBe2Si2O7", "space_group": "Pmn2_1", "property": "Seebeck coefficient against doping and temperature", "of": {"carriers": "holes"}, "method": {"name": "Boltzmann equation at a constant relaxation time, on r²SCAN's bands with spin–orbit coupling", "program": "The DFT code and BoltzTraP2 26.3.1", "known_error": "In our only tests with gaps over 1 eV in r²SCAN, on three oxides and TiCoSb, whose gaps reach 2.2 eV, it fell short of all 14 measured coefficients, typically by a third. Our checks add no k-points between the lines that a note describes, so a value can occasionally be off by several times what they show, above all where many bands cross near an edge, as in a supercell."}, "notes": ["Each mass is that of one parabolic band with as many holes and the same conductivity or Seebeck coefficient.", "The values without an axis are for grains of all orientations side by side.", "While one sign of carrier conducts, the coefficient depends on how the relaxation time changes with energy, and not on its length. The second set of values has scattering in proportion to the density of states, which in doped crystals missed measurements by more, nearly always falling short, and sometimes had the wrong sign.", "Doping only moves the Fermi level in the static crystal's bands, which is crude at 10²¹ per cm³. Phonon drag and polarons are left out, and whether the crystal can be so doped or so heated isn't calculated.", "The remaining notes are on the crystal's structure and ground state.", "The gap in r²SCAN is typically 20 to 30% too narrow, by our tests."], "caution": "Some of these results are doubtful; see the notes after them.", "values": {"net_doping_per_cm3": [1e+18, 1e+19, 1e+20, 1e+21], "seebeck_coefficient_microvolt_per_K": {"300 K": [761, 563, 365, 172], "600 K": [837, 639, 440, 245], "900 K": [872, 673, 475, 277]}, "seebeck_coefficient_with_scattering_by_density_of_states_microvolt_per_K": {"300 K": [728, 529, 332, 142], "600 K": [810, 612, 414, 220], "900 K": [861, 663, 465, 269]}, "seebeck_coefficient_by_axis_microvolt_per_K": {"a": {"300 K": [730, 532, 334, 141], "600 K": [815, 617, 419, 226], "900 K": [861, 662, 464, 268]}, "b": {"300 K": [758, 560, 361, 161], "600 K": [835, 636, 438, 244], "900 K": [887, 689, 491, 296]}, "c": {"300 K": [778, 579, 381, 188], "600 K": [846, 647, 449, 252], "900 K": [872, 674, 476, 277]}}, "conductivity_over_relaxation_time_1e18_per_ohm_m_s": {"300 K": [0.0043, 0.043, 0.43, 3.9], "600 K": [0.0033, 0.033, 0.33, 3.1], "900 K": [0.0028, 0.028, 0.28, 2.7]}, "conductivity_over_relaxation_time_by_axis_1e18_per_ohm_m_s": {"a": {"300 K": [0.0039, 0.038, 0.38, 3.1], "600 K": [0.0024, 0.023, 0.23, 2.1], "900 K": [0.0018, 0.018, 0.18, 1.7]}, "b": {"300 K": [0.0017, 0.017, 0.17, 1.6], "600 K": [0.0012, 0.012, 0.12, 1.2], "900 K": [0.0011, 0.011, 0.11, 1.0]}, "c": {"300 K": [0.0074, 0.074, 0.74, 7.1], "600 K": [0.0063, 0.063, 0.63, 6.1], "900 K": [0.0054, 0.054, 0.54, 5.2]}}, "fermi_level_below_the_valence_band_top_eV": {"300 K": [-0.17, -0.11, -0.05, 0.02], "600 K": [-0.4, -0.28, -0.16, -0.03], "900 K": [-0.64, -0.46, -0.28, -0.1]}, "conductivity_mass_in_electron_masses": {"300 K": [6.5, 6.5, 6.6, 7.2], "600 K": [8.6, 8.6, 8.6, 9.0], "900 K": [10, 10, 10, 11]}, "seebeck_mass_in_electron_masses": {"300 K": [7.9, 7.9, 7.9, 7.5], "600 K": [7.1, 7.1, 7.1, 7.0], "900 K": [6.2, 6.2, 6.2, 6.1]}, "highest_power_factor_over_relaxation_time_1e10_W_per_m_K2_s": {"300 K": 12, "600 K": 19, "900 K": 21}, "doping_at_that_power_factor_per_cm3": {"300 K": 1e+21, "600 K": 1e+21, "900 K": 1e+21}, "seebeck_coefficient_at_that_power_factor_microvolt_per_K": {"300 K": 175, "600 K": 245, "900 K": 277}, "gap_of_these_bands_eV": 6.62}, "structure": {"cell": {"a": 11.648, "b": 4.918, "c": 4.675}, "sites": [["Ba", "2a", 0, 0.2027, 0], ["Be", "4b", 0.2491, 0.8308, 0.007], ["Si", "4b", 0.1285, 0.675, 0.5209], ["O", "2a", 0, 0.7751, 0.4093], ["O", "4b", 0.133, 0.7302, 0.8603], ["O", "4b", 0.1394, 0.3553, 0.4522], ["O", "4b", 0.2231, 0.8663, 0.3579]], "relaxed_in": "r²SCAN", "starting_structure": "a measured one from the Crystallography Open Database"}, "ground_state": {"method": "r²SCAN", "program": "dft", "energy_above_hull_meV_per_atom": 0, "magnetic_order": "none"}, "notes_on_the_results": {"notes": ["The holes are so heavy that they may hop rather than move in bands, which the calculation assumes.", "The bands have a gap of 6.62 eV, against a gap of 6.62 eV without spin–orbit coupling.", "Within 0.3 eV of their top, the valence bands have maxima at the zone-boundary point k = (0.5, 0.5, 0.5) (one valley, shared by 2 bands), at a point near k = (0, 0.25, 0.42) (2 valleys, in one spin–orbit branch, 0.12 eV lower), at the zone-boundary point k = (0, 0, 0.5) (one valley, 0.14 eV lower) and at the zone-boundary point k = (0.5, 0.5, 0) (one valley, in one spin–orbit branch, 0.30 eV lower). Here k is in the reciprocal axes of the conventional cell. Valleys with a barrier of under 15 meV between them count as one. Where the coupling parts the spins, a valley that is named for a point may lie beside it. Where two bands cross, the interpolation can make the crossing look like a valley.", "The sums count the calculated bands' states within 1.2 eV of the band edges, with BoltzTraP2's limit on the Fermi function's argument (fd._FD_XMAX) set to 60. For the second set, our script finds the mean squared velocity at each energy in bins of 0.005 meV, on up to eight randomly shifted k-meshes.", "BoltzTraP2 interpolated the bands from 303 k-points that symmetry leaves distinct, and misses further points near the edges by about 1 meV. The crystal's lattice planes lie up to 11.6 Å apart, so each k-point near a band edge was put on a line of 12 across the zone, at right angles to those planes. As a check, the sums were repeated with lines of half as many, and with a Fourier series that is smoother from one line to the next, each time with other random shifts. That changes the given tables of Seebeck coefficients and conductivities by 4% or less, with a coefficient's size taken as at least 86 μV/K and at most 500.", "The highest power factor is sought among the dopings of 10¹⁷ to 10²¹ per cm³ that give the coefficient the carriers' own sign, and leave the Fermi level within 0.5 eV of the gap. At 600 and 900 K it is still rising at one of those limits."]}, "run_times": {"this_property": ["r²SCAN+SOC single point with band energies, 3 runs (24 atoms, 32 k-points): from 25 s (bands at 27 k-points) to 60 s (bands at 88 k-points) on 16 vCPUs (AMD EPYC), summing to 2.0 min.", "r²SCAN+SOC single point with band energies (24 atoms, 32 k-points, bands at 194 k-points): 4.9 min on 16 vCPUs (Intel Xeon).", "BoltzTraP2, band interpolation and Boltzmann transport, 3 runs (24 atoms, 40 bands): from 68 s (303 irreducible k-points) to 72 s (199 irreducible k-points) on 4 vCPUs (AMD EPYC), summing to 3.5 min.", "BoltzTraP2, band interpolation and search for valleys (24 atoms, 40 bands, 115 irreducible k-points): 3 s on 4 vCPUs (AMD EPYC).", "Together these used 2.1 vCPU-hours."]}}